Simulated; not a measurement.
{"formula": "Li2AuCd2", "space_group": "C2/m", "property": "Bader charges", "method": {"name": "r²SCAN, with Bader's analysis of the density", "program": "our DFT code", "known_error": "In our tests on over 100 crystals, our DFT code's and VASP's mean charges of an element differed by 0.01 e in the median, and by about 0.3 e at most, in perchlorates, where our DFT code's match a calculation with all the electrons."}, "notes": ["A Bader charge is not an oxidation state: in a salt it's usually smaller, and in an alloy it also counts how the atoms share the space.", "Our own script averages the atoms' charges, and gives any maximum of the density on a bond between two like atoms of a non-metal or metalloid to those atoms.", "Electrons between the atoms, as in an electride, count as an atom's unless the density has a maximum there.", "The values leave out spin–orbit coupling."], "values": {"mean_charges_e": {"Li": 0.86, "Au": -1.28, "Cd": -0.22}, "mean_basin_volumes_Å3": {"Li": 3.9, "Au": 30.5, "Cd": 25.1}}, "structure": {"cell": {"a": 8.03, "b": 4.649, "c": 5.432, "beta": 119.3}, "sites": [["Li", "4i", 0.1956, 0, 0.5866], ["Au", "2a", 0, 0, 0], ["Cd", "4i", 0.3983, 0, 0.1954]], "relaxed_in": "r²SCAN", "starting_structure": "a calculated one from the Alexandria database"}, "ground_state": {"method": "r²SCAN", "program": "our DFT code", "energy_above_hull_meV_per_atom": 7, "magnetic_order": "none"}, "notes_on_the_results": {"notes": ["The remaining notes are on the crystal's structure and ground state.", "The crystal's structure is within 0.1 Å of space group R-3m."]}, "run_times": {"this_property": ["Our DFT code, r²SCAN single point with Bader charges (5 atoms, 972 k-points): 23 s on 4 vCPUs (Intel Xeon)."]}}